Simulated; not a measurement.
{"material": "amorphous SiO₂/largely crystalline HfO₂ with an oxide layer of 50% Ag and 50% Dy", "family": "dipole layers between amorphous silica and largely crystalline hafnia", "design": {"dopant": "Ag", "codopant": "Dy", "share": 50}, "added_cations_1e14_per_cm2": {"Ag": 3.63, "Dy": 3.63}, "method": "Learned potentials made this structure. NEP89 quenched the two films, and PET-MAD relaxed them, and then, with every mass set to 25 u, melted the middle of the stack at 5000 K, held it at 3200 K for 4.5 ps, cooled it to 1400 K in 9 ps and then to 100 K, and relaxed it. r²SCAN in our DFT code at 500 eV (PAW, Γ point, dipole correction) then relaxed it for up to 12 steps, towards 0.12 eV/Å. Atoms tagged 0 stayed where the potentials put them, and those tagged 2 moved as one body. The undoped stacks' and crystalline oxides' values were calculated beforehand in our DFT code, with the same PAW files. A threshold shift is the vacuum step of a blank, which is the same stack with a layer of HfO₂, less this stack's. The learned potential is poor for open 4f shells, so it melted Y in place of Dy, and only the DFT relaxation tells the two apart. There Dy is trivalent, with its 4f electrons held in the core, so their levels are left out of the gap.", "check_against_measurements": "This method missed its check: for six elements, differences between mean shifts were 0.32 V off, where 0.25 was allowed and predicting no change gives 0.44. That supports a large change's direction, and not its size. The other quantities are unchecked. No measured shift was compared for Ag. Measured with Dy alone, in other stacks: about −0.25 V from a 1 nm cap, of which an unknown share reached the interface (Van Elshocht et al., Journal of Vacuum Science and Technology B 27, 209, 2009).", "limits": "There is no silicon channel, gate metal or fixed charge, and the layer was put at the interface by hand. The potentials have no explicit long-range electrostatics. PET-MAD's energies favour large dipoles more than r²SCAN's do, so it probably exaggerates differences between layers. The slab's free faces can set its gap. The melt's height is fixed by an assumed volume for each oxide, which the added thickness mostly repeats.", "note": "This is one small glass. Its step scatters from glass to glass by 0.6 to 1.2 V, depending on the layer, so only the mean of many is a prediction. A state's shares are as our DFT code divides it among the atoms, and another division would give other shares.", "caution": "Some of these results are doubtful; see the notes after them.", "zero_of_the_shifts": "The blank only adds HfO₂ to HfO₂, which should shift nothing, yet its vacuum step lies 0.26 ± 0.05 V from that of the stack with no layer, for an unknown cause. So the zero of these shifts is unsure by about that much, and those from the blank were mostly more negative than the measured ones.", "threshold_shift_of_all_cells_V": {"mean": -0.834, "standard_error": 0.084, "cells": 120, "mean_from_the_stack_with_no_layer": -0.566}, "r2SCAN": {"vacuum_step_hafnia_less_silica_eV": 1.016, "slab_gap_eV": 1.765, "highest_filled_state_shares": {"O": 0.51, "Si": 0.01, "Hf": 0.01, "Ag": 0.45, "Dy": 0.02}, "lowest_empty_state_shares": {"O": 0.41, "Si": 0.06, "Hf": 0.0, "Ag": 0.53, "Dy": 0.0}, "threshold_shift_V": -2.509, "largest_force_left_eV_per_angstrom": 0.066, "dopants": {"Ag": {"effective_coordination_number": 3.22, "oxygen_bond_angstrom": 2.32, "share_of_its_oxygens_on_Si": 0.82, "share_of_its_oxygens_on_Hf": 0.18}, "Dy": {"effective_coordination_number": 4.93, "oxygen_bond_angstrom": 2.248, "share_of_its_oxygens_on_Si": 0.4, "share_of_its_oxygens_on_Hf": 0.65}}, "Si_O_Si_bridges": 43, "oxygens_on_one_Si": 10, "O_O_bonds": 0}, "HSE06_on_that_structure": {"vacuum_step_hafnia_less_silica_eV": 1.038, "slab_gap_eV": 2.806}, "structure_from_the_learned_potentials": {"cell_angstrom": [10.5, 10.5, 29.0], "elements": "O Si Si O O Si Si O O Si O O Si O O O O O Si O O O O O O O O O Si O O Si O O O Si Si O O O Si O O O Si O O Si O O Si Si Si O Si O O O O Si O O Si Si Si O Si Si O O O O Hf Hf O Hf Hf O O O Hf Hf O O O O O O O O O O Hf O O O Hf Hf Hf O O O O O O Hf O Hf O O O O O O O O O Hf Hf Hf O O O Hf O O O Hf O O Hf Hf Hf O O Hf O O Hf O O Hf O Hf Ag O Dy O Dy Ag Dy O O Ag Dy O O O O Ag", "tags": "1000101111101001001100001010101011101111000010000101110001101010001001101211121122121222121222211212211122211212112222212111111212112122221111221111111111111111", "positions_angstrom": [[10.149, 0.201, 9.848], [2.773, 7.508, 6.133], [5.548, 6.995, 6.937], [3.584, 1.217, 7.878], [2.47, 2.096, 10.137], [3.217, 6.475, 8.643], [10.112, 5.302, 10.677], [2.978, 7.487, 19.482], [3.833, 10.347, 10.156], [4.005, 10.214, 11.83], [7.673, 2.594, 9.279], [2.497, 7.604, 7.732], [3.877, 2.614, 16.18], [8.548, 8.969, 5.975], [0.393, 4.509, 6.712], [9.128, 9.1, 11.611], [6.854, 7.806, 7.449], [10.115, 5.268, 9.075], [3.737, 1.342, 9.467], [0.792, 7.999, 12.816], [9.142, 8.653, 8.545], [6.147, 5.694, 6.176], [2.276, 0.732, 5.746], [8.913, 0.657, 7.512], [9.069, 4.263, 11.386], [10.33, 0.14, 5.368], [1.188, 2.451, 12.509], [8.212, 4.478, 7.419], [10.396, 8.086, 11.49], [4.796, 1.503, 5.596], [9.608, 6.717, 11.206], [2.027, 4.667, 6.665], [3.157, 6.373, 10.248], [8.638, 1.08, 11.997], [5.082, 2.185, 9.888], [0.05, 9.358, 8.966], [6.18, 3.295, 9.47], [3.577, 1.255, 12.318], [5.556, 9.846, 12.044], [2.863, 6.4, 12.765], [6.69, 4.342, 6.876], [7.545, 0.778, 5.252], [4.416, 7.71, 5.981], [2.776, 3.269, 6.256], [8.883, 0.015, 10.87], [5.593, 3.934, 8.018], [2.401, 5.958, 5.698], [9.656, 5.201, 7.527], [9.346, 6.672, 6.916], [7.514, 3.438, 13.145], [8.824, 0.057, 5.98], [2.562, 2.469, 11.742], [2.648, 5.436, 11.506], [0.748, 8.422, 10.104], [1.202, 10.078, 6.073], [2.55, 5.073, 8.153], [4.798, 6.534, 8.297], [1.092, 5.058, 11.228], [3.067, 9.09, 12.49], [6.364, 1.635, 6.009], [6.457, 4.339, 10.691], [6.475, 1.238, 7.591], [7.479, 4.552, 11.98], [3.366, 1.736, 6.362], [7.773, 1.135, 8.574], [0.888, 9.844, 7.664], [2.373, 7.865, 13.354], [8.456, 7.984, 7.241], [6.737, 3.186, 5.764], [2.59, 3.617, 15.908], [7.612, 0.041, 9.78], [1.851, 8.677, 5.48], [4.341, 3.905, 19.288], [4.531, 2.218, 23.322], [9.871, 4.688, 20.142], [9.928, 6.148, 17.899], [9.64, 0.764, 18.508], [2.78, 1.069, 23.746], [5.027, 2.644, 15.07], [8.16, 5.036, 18.297], [2.777, 10.135, 22.219], [6.283, 10.134, 22.217], [10.124, 5.329, 15.893], [4.53, 3.471, 21.741], [9.725, 7.47, 19.501], [6.282, 8.761, 23.687], [9.78, 8.76, 23.699], [8.041, 8.723, 21.736], [5.666, 7.653, 16.544], [2.778, 6.322, 23.748], [6.299, 9.863, 20.129], [4.53, 0.746, 21.932], [9.778, 4.88, 22.223], [8.03, 5.998, 21.928], [6.281, 1.069, 23.746], [2.831, 9.992, 20.105], [7.992, 8.658, 19.631], [4.53, 7.468, 23.319], [1.154, 8.402, 19.513], [1.022, 8.722, 21.736], [8.033, 3.473, 21.739], [0.734, 4.534, 18.037], [0.904, 9.993, 18.235], [4.496, 5.534, 18.011], [1.029, 0.749, 21.93], [2.777, 4.882, 22.226], [4.529, 5.996, 21.933], [1.064, 3.34, 19.628], [6.243, 4.264, 19.955], [6.282, 3.51, 23.694], [3.19, 1.17, 16.43], [8.032, 0.749, 21.927], [2.862, 2.271, 19.262], [6.345, 7.461, 19.224], [1.029, 3.471, 21.743], [2.776, 8.761, 23.687], [6.28, 6.32, 23.746], [8.032, 2.216, 23.321], [6.28, 4.882, 22.223], [6.431, 6.037, 17.616], [4.531, 8.721, 21.736], [8.085, 2.159, 18.093], [9.622, 10.004, 20.12], [8.228, 3.547, 19.617], [6.877, 4.906, 15.964], [9.857, 2.16, 19.942], [1.106, 7.312, 17.728], [8.032, 7.468, 23.319], [0.682, 1.985, 17.718], [9.776, 3.508, 23.697], [2.625, 0.539, 18.202], [7.211, 8.952, 16.256], [1.027, 7.469, 23.32], [4.848, 2.908, 17.535], [9.777, 6.317, 23.748], [9.78, 10.13, 22.221], [9.78, 1.065, 23.748], [1.028, 5.997, 21.932], [4.583, 8.703, 19.639], [7.855, 8.244, 14.561], [3.915, 9.408, 17.858], [0.631, 3.527, 16.291], [2.78, 3.511, 23.698], [1.029, 2.215, 23.325], [5.894, 8.804, 9.845], [2.67, 4.652, 20.122], [8.279, 6.116, 14.884], [8.263, 9.733, 17.919], [3.254, 7.357, 16.976], [7.238, 0.101, 13.607], [9.64, 2.592, 13.084], [2.63, 7.869, 14.912], [3.311, 3.961, 11.763], [6.463, 7.917, 12.46], [6.963, 2.579, 16.139], [7.358, 5.973, 12.688], [8.287, 7.188, 16.976], [6.97, 0.382, 15.736], [9.664, 2.649, 15.206], [5.576, 2.271, 12.953]]}, "structure_after_r2SCAN": {"cell_angstrom": [10.5, 10.5, 29.0], "elements": "O Si Si O O Si Si O O Si O O Si O O O O O Si O O O O O O O O O Si O O Si O O O Si Si O O O Si O O O Si O O Si O O Si Si Si O Si O O O O Si O O Si Si Si O Si Si O O O O Hf Hf O Hf Hf O O O Hf Hf O O O O O O O O O O Hf O O O Hf Hf Hf O O O O O O Hf O Hf O O O O O O O O O Hf Hf Hf O O O Hf O O O Hf O O Hf Hf Hf O O Hf O O Hf O O Hf O Hf Ag O Dy O Dy Ag Dy O O Ag Dy O O O O Ag", "tags": "1000101111101001001100001010101011101111000010000101110001101010001001101211121122121222121222211212211122211212112222212111111212112122221111221111111111111111", "positions_angstrom": [[10.136, 0.224, 9.813], [2.773, 7.508, 6.133], [5.548, 6.995, 6.937], [3.584, 1.217, 7.878], [2.428, 2.246, 10.047], [3.217, 6.475, 8.643], [10.019, 5.422, 10.668], [2.566, 8.265, 19.321], [3.741, 10.452, 10.168], [3.819, 10.358, 11.855], [7.657, 2.599, 9.276], [2.497, 7.604, 7.732], [3.437, 3.362, 15.969], [8.548, 8.969, 5.975], [0.393, 4.509, 6.712], [9.105, 9.214, 11.642], [6.854, 7.806, 7.449], [10.115, 5.268, 9.075], [3.694, 1.434, 9.466], [0.634, 7.95, 12.781], [9.142, 8.653, 8.545], [6.147, 5.694, 6.176], [2.276, 0.732, 5.746], [8.913, 0.657, 7.512], [8.948, 4.437, 11.402], [10.33, 0.14, 5.368], [0.975, 2.621, 12.311], [8.212, 4.478, 7.419], [10.295, 8.136, 11.447], [4.796, 1.503, 5.596], [9.423, 6.861, 11.014], [2.027, 4.667, 6.665], [3.112, 6.435, 10.238], [8.611, 1.228, 11.898], [5.062, 2.227, 9.896], [0.05, 9.358, 8.966], [6.172, 3.322, 9.474], [3.362, 1.394, 12.29], [5.352, 10.044, 12.181], [2.836, 6.569, 12.765], [6.69, 4.342, 6.876], [7.545, 0.778, 5.252], [4.416, 7.71, 5.981], [2.776, 3.269, 6.256], [8.876, 0.092, 10.854], [5.593, 3.934, 8.018], [2.401, 5.958, 5.698], [9.656, 5.201, 7.527], [9.346, 6.672, 6.916], [7.308, 3.634, 13.104], [8.824, 0.057, 5.98], [2.402, 2.612, 11.661], [2.563, 5.581, 11.537], [0.74, 8.454, 10.116], [1.202, 10.078, 6.073], [2.55, 5.073, 8.153], [4.798, 6.534, 8.297], [0.976, 5.306, 11.302], [2.816, 9.234, 12.399], [6.364, 1.635, 6.009], [6.407, 4.452, 10.612], [6.475, 1.238, 7.591], [7.339, 4.749, 11.954], [3.366, 1.736, 6.362], [7.773, 1.135, 8.574], [0.888, 9.844, 7.664], [2.21, 7.998, 13.307], [8.456, 7.984, 7.241], [6.737, 3.186, 5.764], [2.238, 4.461, 15.73], [7.597, 0.045, 9.77], [1.851, 8.677, 5.48], [3.891, 4.59, 19.141], [4.082, 3.02, 23.122], [9.432, 5.472, 19.896], [9.515, 6.808, 17.898], [9.198, 1.506, 18.317], [2.331, 1.871, 23.546], [4.558, 3.34, 14.831], [7.737, 5.699, 18.103], [2.328, 10.937, 22.019], [5.834, 10.936, 22.017], [9.706, 5.964, 15.817], [4.081, 4.273, 21.54], [9.272, 8.231, 19.373], [5.834, 9.563, 23.487], [9.332, 9.562, 23.498], [7.592, 9.525, 21.535], [5.229, 8.3, 16.432], [2.329, 7.124, 23.547], [5.862, 10.661, 19.913], [4.082, 1.548, 21.731], [9.329, 5.682, 22.023], [7.581, 6.801, 21.727], [5.832, 1.871, 23.545], [2.371, 10.775, 19.893], [7.548, 9.417, 19.453], [4.081, 8.27, 23.119], [0.714, 9.175, 19.34], [0.573, 9.524, 21.535], [7.584, 4.275, 21.538], [0.421, 5.281, 17.904], [0.448, 10.726, 18.024], [4.047, 6.205, 17.859], [0.58, 1.552, 21.73], [2.328, 5.684, 22.025], [4.08, 6.798, 21.732], [0.648, 4.059, 19.468], [5.809, 5.028, 19.716], [5.833, 4.312, 23.493], [2.656, 1.962, 16.193], [7.583, 1.551, 21.727], [2.454, 2.998, 19.083], [5.899, 8.219, 19.061], [0.58, 4.273, 21.543], [2.327, 9.564, 23.487], [5.831, 7.123, 23.546], [7.583, 3.018, 23.121], [5.831, 5.684, 22.022], [6.0, 6.698, 17.53], [4.082, 9.523, 21.535], [7.605, 2.85, 17.922], [9.167, 10.779, 19.918], [7.781, 4.248, 19.438], [6.419, 5.535, 15.853], [9.402, 2.914, 19.758], [0.657, 8.014, 17.633], [7.583, 8.27, 23.118], [0.293, 2.733, 17.62], [9.327, 4.31, 23.497], [2.163, 1.28, 17.985], [6.763, 9.566, 16.113], [0.578, 8.271, 23.12], [4.43, 3.586, 17.32], [9.328, 7.119, 23.548], [9.331, 10.932, 22.021], [9.331, 1.867, 23.548], [0.579, 6.799, 21.732], [4.155, 9.52, 19.452], [7.412, 8.79, 14.419], [3.461, 10.162, 17.654], [0.308, 4.259, 16.17], [2.331, 4.313, 23.498], [0.58, 3.017, 23.125], [5.74, 8.982, 9.904], [2.244, 5.393, 19.931], [7.906, 6.677, 14.85], [7.839, 10.443, 17.708], [2.84, 7.943, 16.972], [7.256, 0.551, 13.532], [9.478, 2.815, 13.056], [2.366, 8.148, 14.852], [3.174, 4.085, 11.741], [6.245, 8.124, 12.429], [6.416, 3.225, 16.019], [7.193, 6.205, 12.583], [7.851, 7.842, 16.865], [6.493, 0.996, 15.514], [9.529, 3.18, 15.094], [5.348, 2.456, 12.978]]}, "notes_on_the_results": {"known_limit": "Where our DFT code holds a lanthanide's 4f shell in the core, it uses pslibrary's PAW files with an added f projector. That projector was set by agreement with VASP, so a repeat in VASP isn't wholly independent. "}, "run_times": ["melt and quench of 2 cells with the learned potential PET-MAD, 64 runs (160 atoms): 2,062 to 4,887 s each on 4 vCPUs (AMD EPYC, Intel Xeon).", "r²SCAN relaxation in our DFT code, 120 runs (160 atoms): 135 to 909 s each on 16 vCPUs (AMD EPYC, Intel Xeon).", "HSE06 single point in our DFT code, 3 runs (160 atoms): 547 to 818 s each on 16 vCPUs (AMD EPYC)."]}